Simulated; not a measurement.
{"formula": "Al2Ge2O7", "space_group": "C2/m", "property": "electronic permittivity and Born charges", "method": {"name": "HSE06 perturbation theory, with the ions held, on the structure from r²SCAN", "program": "dft", "known_error": "In our tests of HSE06 on 19 crystals without moments, the electronic permittivity was typically 2% from the measured one, and at worst 35% too low."}, "notes": ["The indices and the reflectance, at normal incidence, hold well below the gap and above the vibrations, and the polarisability is by Clausius and Mossotti's relation. A single permittivity is a mean over directions, and the single index and the reflectance follow from the mean electronic permittivity. The principal indices are listed lowest first, and the birefringence is their spread.", "Tensors have x along a and y in the plane of a and b, and a Born tensor is that of the atom at its site's listed position, with a row for each direction of the field. An element's sites are numbered in the structure's order.", "The remaining notes are on the crystal's structure and ground state.", "The gap in r²SCAN is typically 20 to 30% too narrow, by our tests."], "caution": "Some of these results are doubtful; see the notes after them.", "values": {"electronic_permittivity": 3.09, "refractive_index": 1.76, "principal_refractive_indices": [1.739, 1.749, 1.784], "birefringence": 0.045, "reflectance_below_the_gap": 0.075, "electronic_polarisability_Å3_per_formula_unit": 11.5, "electronic_permittivity_tensor": [[3.13, 0, -0.06], [0, 3.03, 0], [-0.06, 0, 3.11]], "born_charges_e": [{"site": "Al", "mean": 3.17, "tensor": [[3.19, 0, -0.13], [0, 3.16, 0], [-0.02, 0, 3.15]]}, {"site": "Ge", "mean": 3.63, "tensor": [[4.25, 0, -0.2], [0, 3.25, 0], [-0.21, 0, 3.4]]}, {"site": "O1", "mean": -1.96, "tensor": [[-3.18, 0, 0.62], [0, -1.24, 0], [0.68, 0, -1.45]]}, {"site": "O2", "mean": -2.05, "tensor": [[-1.98, 0, -0.13], [0, -1.73, 0], [-0.15, 0, -2.43]]}, {"site": "O3", "mean": -1.88, "tensor": [[-1.93, 0.23, 0.07], [0.22, -2.02, 0.57], [0.02, 0.53, -1.7]]}]}, "structure": {"cell": {"a": 5.969, "b": 8.294, "c": 4.853, "beta": 102.15}, "sites": [["Al", "4g", 0, 0.3116, 0], ["Ge", "4i", 0.25, 0, 0.39], ["O", "2c", 0, 0, 0.5], ["O", "4i", 0.43, 0, 0.7416], ["O", "8j", 0.2336, 0.1797, 0.1958]], "relaxed_in": "r²SCAN", "starting_structure": "a calculated one from the Open Quantum Materials Database"}, "ground_state": {"method": "r²SCAN", "program": "dft", "energy_above_hull_meV_per_atom": 123, "magnetic_order": "none"}, "notes_on_the_results": {"notes": ["The structure's stability wasn't tested in HSE06. In r²SCAN a vibration at Γ is imaginary, at 85i cm⁻¹.", "The remaining notes are on the crystal's structure and ground state.", "Another structure of this formula, a measured one (COD 1001676) in space group C2/c, lies 95 meV per atom below the crystal."]}, "run_times": {"this_property": ["HSE06 single point (11 atoms, 3×3×3 k-mesh): 13 s on 16 vCPUs (Intel Xeon).", "HSE06 DFPT permittivity and Born charges with their ground state (11 atoms, 3×3×3 k-mesh, further k-points of its own for the field's response): 33 s on 16 vCPUs (Intel Xeon).", "Together these used 12 vCPU-minutes."]}}